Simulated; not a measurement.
{"formula": "BaNiTeO6", "space_group": "P312", "property": "lattice thermal conductivity", "of": {"temperature_K": 600}, "method": {"name": "the phonons' Boltzmann equation with three-phonon, four-phonon and isotope scattering, and wave-like tunnelling between branches, on forces from r²SCAN+U", "program": "The DFT code, phono3py 4.13 and FourPhonon 1.3, with our own scripts for the force constants", "known_error": "In our test of r²SCAN near 300 K on 44 crystals that are bonded in three dimensions, it lay typically 13% above single crystals' measured values and 50% above polycrystals', and one in ten was off by a factor of 2."}, "notes": ["The crystal is taken as perfectly ordered, and any mixing of its elements on one kind of site, as in a solid solution, would usually lower the conductivity, and greatly if their masses differ widely.", "The conductivity is a mean over directions, for the perfect lattice as it is at 0 K, whether or not that survives to this temperature.", "The force constants were fitted to the forces in 158 randomly displaced supercells, with Born charges found by perturbation theory with r²SCAN+U.", "The strongest bonds set the cubic forces' share, which says little of a loosely held atom.", "The carriers' medians are weighted by the heat that each mode carries, and that of the free path needn't be the product of the other two. These medians follow whichever modes still carry the heat, so more scattering can raise them.", "The carriers' speed along a direction is only its part that way, and the figures that name no direction are of the mean.", "Branches are counted from the lowest at each wavevector.", "The phonons' mesh has 1,089 wavevectors, and a listed mode's share of the heat is that of all its equivalent wavevectors together. The modes nearest Γ also stand for the longer waves that the mesh misses, so their shares, and those of the lowest frequencies, depend on the mesh.", "Tunnelling between branches is in the conductivity, and is left out of the shares of the heat and of the medians.", "Wavevectors q are in the reciprocal axes of the conventional cell.", "The values leave out spin–orbit coupling.", "The remaining notes are on the crystal's structure and ground state.", "In a compound of low-spin Fe, Co or Ni without moments, the gap in r²SCAN+U can be too wide as well as too narrow."], "values": {"conductivity_W_per_m_K": 4.3, "conductivity_by_axis_W_per_m_K": {"a": 5.2, "b": 5.2, "c": 2.5}, "isotopically_pure_conductivity_W_per_m_K": 4.3, "conductivity_in_100_nm_grains_W_per_m_K": 3.5, "conductivity_by_axis_within_one_100_nm_grain_W_per_m_K": {"a": 4.4, "b": 4.4, "c": 1.9}, "frequency_below_which_heat_is_carried_in_100_nm_grains_cm-1": {"50%": 88, "90%": 274}, "percent_of_heat_by_the_lowest_three_branches_in_100_nm_grains": 54, "lattice_thermal_diffusivity_mm2_per_s": 1.6, "isochoric_heat_capacity_MJ_per_m3_K": 2.64, "heat_carriers": {"median_free_path_nm": 11, "median_speed_km_per_s": 2.7, "median_lifetime_ps": 5.1, "percent_of_heat_capacity_that_carries_half_the_heat": 3.0}, "heat_carriers_along_the_best_direction": {"median_speed_km_per_s": 2.0, "median_lifetime_ps": 4.4, "percent_of_heat_capacity_that_carries_half_the_heat": 2.1}, "heat_carriers_along_the_worst_direction": {"median_speed_km_per_s": 2.1, "median_lifetime_ps": 8.0, "percent_of_heat_capacity_that_carries_half_the_heat": 0.51}, "frequency_below_which_heat_is_carried_cm-1": {"50%": 77, "90%": 251}, "percent_of_heat_by_frequency_cm-1": {"0 to 50": 25, "50 to 100": 38, "100 to 150": 11, "150 to 200": 12, "200 to 250": 4, "250 to 300": 4, "300 to 350": 4, "over 350": 3}, "percent_of_heat_by_branch": {"1": 16, "2": 20, "3": 24, "4": 5, "5": 5, "6": 10, "7 to 27": 19}, "modes_that_carry_the_most_heat": [{"branch": 3, "at": "q = (1/11, 0, 0)", "equivalent_wavevectors": 6, "frequency_cm-1": 43, "speed_km_per_s": 5.9, "lifetime_ps": 25, "percent_of_heat": 6.8}, {"branch": 3, "at": "q = (1/11, 0, 1/9)", "equivalent_wavevectors": 12, "frequency_cm-1": 50, "speed_km_per_s": 5.4, "lifetime_ps": 8.3, "percent_of_heat": 3.2}, {"branch": 2, "at": "q = (1/11, 0, 1/9)", "equivalent_wavevectors": 12, "frequency_cm-1": 29, "speed_km_per_s": 3.1, "lifetime_ps": 25, "percent_of_heat": 3.1}, {"branch": 3, "at": "q = (0, 0, 1/9)", "equivalent_wavevectors": 2, "frequency_cm-1": 31, "speed_km_per_s": 4.9, "lifetime_ps": 37, "percent_of_heat": 2.3}, {"branch": 1, "at": "q = (1/11, 0, 1/9)", "equivalent_wavevectors": 12, "frequency_cm-1": 27, "speed_km_per_s": 3.3, "lifetime_ps": 14, "percent_of_heat": 2.1}, {"branch": 2, "at": "q = (1/11, 0, 0)", "equivalent_wavevectors": 6, "frequency_cm-1": 25, "speed_km_per_s": 3.5, "lifetime_ps": 11, "percent_of_heat": 1.1}, {"branch": 3, "at": "q = (1/11, 1/11, 0)", "equivalent_wavevectors": 6, "frequency_cm-1": 69, "speed_km_per_s": 4.6, "lifetime_ps": 8.6, "percent_of_heat": 1.1}, {"branch": 2, "at": "q = (1/11, 1/11, 0)", "equivalent_wavevectors": 6, "frequency_cm-1": 40, "speed_km_per_s": 3.1, "lifetime_ps": 18, "percent_of_heat": 1.1}], "heat_capacity_weighted_anharmonic_linewidth_percent_of_frequency": 1.8, "cubic_forces_at_classical_thermal_displacements_percent_of_harmonic": 19, "four_phonon_percent_of_heat_carrying_phonons_scattering": 11, "tunnelling_percent_of_conductivity": 5}, "structure": {"cell": {"a": 5.041, "c": 5.86}, "sites": [["Ba", "1a", 0, 0, 0], ["Ni", "1d", "1/3", "2/3", 0.5], ["Te", "1f", "2/3", "1/3", 0.5], ["O", "6l", 0.0077, 0.3851, 0.6831]], "relaxed_in": "r²SCAN+U (U = 2.4 eV on Ni)", "starting_structure": "a calculated one from the Alexandria database"}, "ground_state": {"method": "r²SCAN+U", "program": "dft", "energy_above_hull_meV_per_atom": 14, "magnetic_order": "none"}, "notes_on_the_results": {"notes": ["The conductivity would be 13% higher without four-phonon scattering, and 1% lower in the relaxation-time approximation.", "Our own correction for the longest sound waves, which phono3py's mesh samples poorly, gives 8% of the conductivity.", "The grains' walls are taken to scatter every phonon. The conductivity in grains includes 0.20 W/(m K) of tunnelling, which was calculated again with the walls' scattering added to the modes' widths. The values by axis within one grain include tunnelling.", "Tunnelling isn't calculated again for the mean values without four-phonon scattering and with one isotope of each element, but is held at 0.20 W/(m K).", "By the fitted force constants, the lowest optical mode at Γ is 93 cm⁻¹, moving the atoms mostly perpendicular to c, with 67% of its kinetic energy on Ba, 15% on Te and 12% on O; and the lowest mode of the waves that double the cell, at L, is 56 cm⁻¹, moving the atoms mostly perpendicular to c, with 53% of its kinetic energy on Ba, 19% on Te and 19% on O. A mode can be low because its atoms are heavy, so these shares needn't show which atom is held most loosely.", "A separate calculation of its harmonic spectrum, by frozen waves, found no imaginary mode at its own wavevectors."]}, "run_times": {"this_property": ["Drawing of randomly displaced supercells: 1 s on 4 vCPUs (AMD EPYC).", "r²SCAN+U single point, 106 runs: from 6 s to 16 s (both of those: 45 atoms, 12 k-points) on 16 vCPUs (AMD EPYC), summing to 17 min.", "r²SCAN+U single point, 56 runs: from 9 s (27 atoms, 12 k-points) to 47 s (27 atoms, 24 k-points) on 4 vCPUs, summing to 19 min.", "r²SCAN+U DFPT permittivity and Born charges with their ground state (9 atoms, 150 k-points, further k-points of its own for the field's response): 23 s on 16 vCPUs (AMD EPYC).", "phono3py and FourPhonon, phonon Boltzmann transport with three-phonon scattering and randomly sampled four-phonon processes, after a fit of force constants to given forces (9 atoms, 1,089 three-phonon q-points): 4.3 min on 16 vCPUs (AMD EPYC).", "Together these used 7.1 vCPU-hours."]}}